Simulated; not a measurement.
{"formula": "La2NiCu3Sb4", "space_group": "P-4m2", "property": "optical response and colour of a metal", "method": {"name": "r²SCAN", "program": "dft", "known_error": "In our tests on 21 metals, its reflectance near 633 nm missed the measured one by 4 percentage points in the median, but by 19 to 28 in copper, TiN and AuAl₂, and in an earlier test by 38 in VN."}, "notes": ["The spectrum is that of independent particles, without local fields or spin–orbit coupling. The free electrons' damping isn't calculated, but taken as 0.1 eV. The transitions between bands are smeared by 0.1 eV, and their lifetimes, which would smooth peaks and dips, are left out.", "A reflectance is a flat surface's at normal incidence, and the colour is that of its mirror reflection in daylight. They and ε are means over polarisations. The film is free-standing and has that mean ε, and the sunlight is AM1.5G. The sphere is far smaller than the wavelength, and a value for a range is a mean over photon energy.", "r²SCAN puts the filled d bands of Cu too high, so any transitions from them begin too low, in a true metal by some tenths of an eV. r²SCAN misplaces the f levels of La, so the transitions from or to them are unreliable.", "The lowest plasmon is taken as the first energy at which ε₁ rises through zero with an ε₂ under 2, or under 5 if that zero is sharp. The strongest peak of energy loss can lie far higher. Over 8 eV ε₁ often grazes zero, so the plasmon can be many eV wide, and another zero could have counted. Its energy hasn't been tested against measurement."], "structure": {"cell": {"a": 4.568, "c": 10.299}, "sites": [["La", "2g", 0, 0.5, 0.2324], ["Ni", "1a", 0, 0, 0], ["Cu", "1b", 0.5, 0.5, 0], ["Cu", "2g", 0, 0.5, 0.6312], ["Sb", "1c", 0.5, 0.5, 0.5], ["Sb", "1d", 0, 0, 0.5], ["Sb", "2g", 0, 0.5, 0.8763]], "relaxed_in": "r²SCAN", "starting_structure": "a calculated one from the Alexandria database"}, "values": {"unscreened_plasma_energy_of_free_electrons_eV": 4.38, "least_unscreened_plasma_energy_over_polarisations_eV": 1.74, "polarisation_of_plasmon_and_onset": "across c", "lowest_plasmon_eV": 14.15, "interband_onset_eV": null, "reflectance_percent": {"450 nm": 46, "550 nm": 55, "633 nm": 56, "650 nm": 57}, "permittivity_at_633_nm": {"ε1": -2.0, "ε2": 20}, "interband_ε2": {"0.5 eV": 35, "0.75 eV": 31, "1 eV": 22, "1.25 eV": 23, "1.5 eV": 26, "2 eV": 19, "3 eV": 13, "5 eV": 8.2}, "plasmonic_quality_−ε1/ε2_at_633_nm": 0.1, "colour_CIELAB": {"L*": 79, "a*": -1, "b*": 8, "C*": 8}, "sunlight_absorbed_by_an_opaque_piece_percent": 43, "daylight_through_a_10_nm_film_percent": 26, "width_of_hyperbolic_range_eV": 0.0, "absorption_of_a_small_sphere_in_water_um2_per_um3": {"400 to 700 nm": 17, "700 to 1350 nm": 4.8}, "mean_interband_ε2_from_800_to_2500_nm": 27}, "ground_state": {"method": "r²SCAN", "program": "dft", "energy_above_hull_meV_per_atom": 86, "magnetic_order": "none"}, "notes_on_the_results": {"notes": ["The free electrons' plasma energy is 4.38 eV (5.2 across c and 1.7 along c). The plasmon is given for light polarised across c, where the crystal conducts best. With the transitions between bands, the lowest plasmon lies at 14.15 eV, where that polarisation's ε₁ rises through zero and ε₂, with the free electrons' part, is 0.62.", "For light polarised across c, the ε₂ of the transitions between bands is already over 1 at 0.3 eV, the lowest energy that is looked at, so no onset is given. A clear window, in which it stays under 1 just above the plasmon, is looked for only where the plasmon lies under 5 eV.", "At 633 nm, by axis, ε is −4.7 + 19i across c and 3.4 + 21i along c. Depending on the polarisation, it reflects 58% across c and 52% along c, a contrast of 6 points.", "The absorption of a small sphere of it in water has no strong, clear peak between 0.5 and 5 eV, but rises to 58 μm² per μm³ by 5 eV. The sphere's plasmon needs ε₁ near −3.5 and a small ε₂.", "From 0.34 eV to 3.65 eV, ε₁ is negative for one polarisation and positive for another, and that is the widest of several such stretches. But to count as hyperbolic it has to be larger in size than ε₂ in both, and no such range is 0.05 eV wide. Within that stretch it comes nearest at 0.64 eV, where ε is −45 + 49i across c and 17 + 23i along c."]}, "run_times": {"this_property": ["r²SCAN single point with independent-particle optics (10 atoms, 294 k-points, 147-point k-mesh for the optics, 171 bands, k·p interpolation between the k-points): 3.0 min on 4 vCPUs (Intel Xeon)."]}}